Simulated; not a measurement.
{"formula": "La3Zn2Si2", "space_group": "Immm", "property": "magnetic moments under pressure", "method": {"name": "r²SCAN, from cells of slightly less and more volume with the shape and atoms relaxed, at 0 K", "program": "dft", "known_error": "In our tests of r²SCAN on three strongly magnetic metals, the net moment's fall with pressure was within 12% of the measured one in two of them, but three times too small in YFe₂, and in 29 crystals whose d ln m/d ln V was 1 or more, another meta-GGA found no magnetic order in half, and typically differed by a factor of two in the rest."}, "caution": "Some of these results are doubtful; see the notes after them.", "values": {"log_moment_slope_with_log_volume": null, "hydrostatic_bulk_modulus_GPa": 65.1}, "structure": {"cell": {"a": 4.186, "b": 4.45, "c": 18.795}, "sites": [["La", "2a", 0, 0, 0], ["La", "4j", 0.5, 0, 0.1869], ["Zn", "4i", 0, 0, 0.4346], ["Si", "4j", 0.5, 0, 0.3618]], "relaxed_in": "r²SCAN", "starting_structure": "a guess, made by putting other elements into another crystal's structure, and relaxing or resizing it with learned potentials"}, "ground_state": {"method": "r²SCAN", "program": "dft", "energy_above_hull_meV_per_atom": 0, "magnetic_order": "antiferromagnetic"}, "notes_on_the_results": {"notes": ["With 2% less and more volume (steps of 0.02 in ln V), and the shape and atoms relaxed, in the same magnetic order, the pressure changes by +1.34 and −1.26 GPa, which is a bulk modulus of 65.1 GPa. Each 1% of volume changes a by 0.29%, b by 0.38% and c by 0.33%.", "The integral of the spin density's size, which is 0.28 μB per atom, changes by −1.89% when squeezed and by +0.95% when stretched. Those make no single slope, as where the spin state changes. The squeezed side alone gives a d ln m/d ln V of 0.94 and the stretched side 0.48, and neither counts as a result.", "The remaining notes are on the crystal's structure and ground state.", "Learned potentials relaxed some other structures of this formula and put them higher, and DFT didn't calculate them, so one may still be lower.", "Only some starts reach its moments, and DFT often gives such a metal moments that the real one lacks, so this one's may not be real."]}, "run_times": {"this_property": ["r²SCAN relaxation in a fixed cell, 6 runs (14 atoms, 252 k-points, spin-polarised): from 33 s (1 step) to 58 s (3 steps) on 16 vCPUs (AMD EPYC), summing to 4.5 min."]}}